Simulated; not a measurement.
{"formula": "La6Rh3Zn", "space_group": "P2_1/m", "property": "plasma frequency and Fermi velocity", "method": {"name": "r²SCAN", "program": "The DFT code and BoltzTraP2 26.3.1", "known_error": "In our tests on 28 metals, its plasma frequencies missed the measured ones by 13% in the median and were mostly too high, most of all in the magnets Fe and FeSn, at 1.7 and 2.6 times the measured."}, "notes": ["BoltzTraP2 interpolated the bands from 5312 irreducible k-points. The sums over the Fermi surface are at 300 K, without spin–orbit coupling. The plasma frequency is Drude's, unscreened. All electrons are taken to have one mean free path λ, which isn't calculated. Correlations that make electrons heavier are left out."], "structure": {"cell": {"a": 12.245, "b": 4.195, "c": 12.367, "beta": 110.01}, "sites": [["La", "2e", 0.0423, 0.25, 0.3967], ["La", "2e", 0.1057, 0.25, 0.9417], ["La", "2e", 0.3702, 0.25, 0.5412], ["La", "2e", 0.5717, 0.25, 0.9086], ["La", "2e", 0.7169, 0.25, 0.2399], ["La", "2e", 0.7805, 0.25, 0.7408], ["Rh", "2e", 0.0535, 0.25, 0.1651], ["Rh", "2e", 0.3409, 0.25, 0.9194], ["Rh", "2e", 0.8047, 0.25, 0.5031], ["Zn", "2e", 0.4476, 0.25, 0.2991]], "relaxed_in": "r²SCAN", "starting_structure": "a calculated one from the Alexandria database"}, "values": {"plasma_frequency_eV": 1.72, "rms_fermi_velocity_1e5_m_per_s": 2.03, "resistivity_times_mean_free_path_1e-16_ohm_m2": 37.0, "lowest_plasma_frequency_eV": 1.34, "highest_plasma_frequency_eV": 1.99, "resistivity_times_mean_free_path_along_best_axis_1e-16_ohm_m2": 29.4, "resistivity_times_mean_free_path_along_worst_axis_1e-16_ohm_m2": 56.8}, "ground_state": {"method": "r²SCAN", "program": "dft", "energy_above_hull_meV_per_atom": 41, "magnetic_order": "none"}, "notes_on_the_results": {"notes": ["The plasma frequency is 1.99 eV along b, 1.77 at 10° from c and 1.34 at 10° from the normal to the bc plane, with a root mean square of 1.72. On their own k-mesh, these sums have 0.83 states per eV and atom at the Fermi level.", "The resistivity times λ is 29.4 × 10⁻¹⁶ Ω m² along b, 33.9 at 7° from c and 56.8 at 7° from the normal to the bc plane, with a harmonic mean of 37.0."]}, "run_times": {"this_property": ["r²SCAN single point with band energies, 19 runs (20 atoms, 84 k-points): from 46 s (bands at 44 k-points) to 4.2 min (bands at 637 k-points) on 16 vCPUs (Intel Xeon), summing to 44 min.", "BoltzTraP2, band interpolation and Boltzmann transport, 5 runs (20 atoms, 12 bands): from 3 s (270 irreducible k-points) to 16 s (1,909 irreducible k-points) on 4 vCPUs (Intel Xeon), summing to 33 s.", "BoltzTraP2, band interpolation and Boltzmann transport (20 atoms, 12 bands, 5,312 irreducible k-points): 83 s on 32 vCPUs (Intel Xeon).", "Together these used 12 vCPU-hours."]}}